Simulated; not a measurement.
{"formula": "Y3Ni4Zn2", "space_group": "Amm2", "property": "electric field gradients and quadrupole couplings", "method": {"name": "r²SCAN", "program": "our DFT code", "known_error": "In our tests on 74 crystals, 83 quadrupole couplings of various elements lay typically 10% from the measured ones, and within 25% four times in five, though small ones can be far off."}, "notes": ["The gradients are for atoms at rest. Vzz is the tensor's principal value of largest size. A coupling is the size of eQVzz/h, for the isotope's tabulated quadrupole moment Q (Stone, IAEA, INDC(NDS)-0833, 2021). A site's number counts its element's sites in the structure's order."], "caution": "Some of these results are doubtful; see the notes after them.", "structure": {"cell": {"a": 3.755, "b": 11.903, "c": 6.885}, "sites": [["Y", "2a", 0, 0, 0], ["Y", "4d", 0, 0.1997, 0.3741], ["Ni", "2a", 0, 0, 0.5814], ["Ni", "2b", 0.5, 0, 0.3557], ["Ni", "4e", 0.5, 0.1656, 0.077], ["Zn", "4e", 0.5, 0.119, 0.6986]], "relaxed_in": "r²SCAN", "starting_structure": "a calculated one, made by putting other elements into a structure from the Materials Project or the Crystallography Open Database and relaxing it with the learned potential PET-OMat"}, "values": {"sites": {"Y1": {"Vzz_1e21_V_per_m2": 1.82, "asymmetry": 0.17}, "Y2": {"Vzz_1e21_V_per_m2": 1.47, "asymmetry": 0.83}, "Ni1": {"Vzz_1e21_V_per_m2": 1.25, "asymmetry": 0.2, "isotope": "61Ni", "quadrupole_coupling_size_MHz": 4.9, "highest_NQR_line_MHz": 2.46}, "Ni2": {"Vzz_1e21_V_per_m2": -1.57, "asymmetry": 0.02, "isotope": "61Ni", "quadrupole_coupling_size_MHz": 6.16, "highest_NQR_line_MHz": 3.08}, "Ni3": {"Vzz_1e21_V_per_m2": 5.87, "asymmetry": 0.3, "isotope": "61Ni", "quadrupole_coupling_size_MHz": 23.0, "highest_NQR_line_MHz": 11.7}, "Zn": {"Vzz_1e21_V_per_m2": -2.28, "asymmetry": 0.56, "Vzz_axis": "at 50° to its shortest bond (to Ni)", "isotope": "67Zn", "quadrupole_coupling_size_MHz": 6.74, "highest_NQR_line_MHz": 1.92}}}, "ground_state": {"method": "r²SCAN", "program": "our DFT code", "energy_above_hull_meV_per_atom": 54, "magnetic_order": "none"}, "repeats": [{"of": "a calculation of field gradients", "report": ["Electric field gradients at Zn, by VASP in r²SCAN, for the crystal at rest. Vzz is the tensor's principal value of largest size, in 10²¹ V/m², and η its asymmetry. C_Q is the size of eQVzz/h, for ⁶⁷Zn, which has spin 5/2 and Q = +122 mb. Every atom is held where it was in our DFT code's calculation of the field gradients.", "Zn: Vzz = −2.01 at 50° to its shortest bond (to Ni) and η = 0.65, so ⁶⁷Zn has C_Q = 5.92 MHz and its highest NQR line at 1.66 MHz.", "Vzz at other sites: Y1 +1.71, Y2 +1.37 (with η = 0.84, so of unsure sign), Ni1 +1.19, Ni2 −1.48, Ni3 +5.68.", "In our tests in r²SCAN, gradients of over 10²¹ V/m² differed between the two codes by 2.5% in the median, and by 14% or more at one site in ten.", "The number of sites follows from the structure, which the repeat holds, so it isn't checked."]}], "notes_on_the_results": {"notes": ["The gradient at Ni1, Ni2 and Ni3 is less sure than the known error says. In our repeats of gradients over 0.3 × 10²¹ V/m² that passed our other checks, our DFT code's and VASP's sizes differed by over a quarter at 17 of 48 sites of Ni and 12 of 44 of Ir, against 4% of all others.", "At Y1, Y2, Ni1, Ni2 and Ni3, a coarser mesh of k-points may change the gradient by up to a quarter, or by 0.04 × 10²¹ V/m² where it is small.", "Where the asymmetry is near 1, Vzz's sign and axis say little.", "The remaining notes are on the crystal's structure and ground state.", "Another structure of this formula, one from Alexandria in space group C2/m, lies 39 meV per atom below the crystal."]}, "run_times": {"this_property": ["Our DFT code, r²SCAN single point with electric field gradients, 2 runs (9 atoms): 37 s (1,248 k-points) and 69 s (2,640 k-points) on 16 vCPUs (Intel Xeon)."]}}